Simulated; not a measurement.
{"formula": "NH4MnBr3", "space_group": "P6_3", "property": "relaxed structure and formation energy", "method": {"name": "r²SCAN+U+rVV10 (U = 1.7 eV on Mn)", "program": "dft", "known_error": "On molecular and organic crystals with hydrogen in our tests, none with a Hubbard U, it put 14 formation energies 0.1 eV per atom below their measured enthalpies, and made volumes 5% too small, on average. Its competing phases and elements may have used any of our builds. Put on one zero, their energies agreed within 0.13 meV per atom in nine of ten, but about one magnetic run in fifty ended in another state."}, "notes": ["A learned potential took the relaxation's first steps, and DFT finished it. No distortion of lower symmetry was looked for, except any that an order of spins or orbitals brings, so the crystal may be unstable against one.", "The hull is built from a list of measured and predicted phases of these elements, in the same method. Most of those were relaxed by a learned potential and then loosely by DFT, which in a few left the potential's cell as it was.", "The energies of the metals with a U, and of O₂, F₂ and Cl₂, each have a shift that is fitted to measured formation enthalpies.", "The formation energy leaves out zero-point energy, which matters with so much hydrogen, and in our tests those of compounds rich in N–H bonds lay 0.06 to 0.19 eV per atom below their measured enthalpies.", "A label such as H1 counts that element's sites, in the structure's order.", "Our list of phases has no other structure of this formula, so none was compared.", "Its gap is called direct or indirect in the zone of the magnetic cell, which is twice as large as the crystal's primitive cell and folds its bands.", "In our tests on five chlorides and bromides, the gap in r²SCAN with a U was up to 1.5 eV too narrow.", "r²SCAN+U+rVV10 can choose the wrong magnetic order, or give one to a crystal that really has none."], "values": {"formation_energy_eV_per_atom": -0.813, "energy_above_hull_meV_per_atom": 6, "band_gap_eV": 4.03, "gap_is_direct": true, "least_direct_gap_eV": 4.03, "density_g_per_cm3": 3.34, "volume_Å3_per_atom": 17.25, "magnetic_order": "antiferromagnetic", "kind_of_order_is_decided_in_this_method": true, "net_moment_μB_per_formula_unit": 0.0, "dimensions_of_bonding": 1, "is_polar": true, "nearest_neighbours_Å": {"N–H": 1.02, "H–Br": 2.42, "Mn–Br": 2.68}, "neighbours": {"N": "4 H (1 at 1.02 and 3 at 1.03 Å)", "H1": "1 N at 1.02 Å, facing 3 Br at 2.86 Å (N–H···Br 130°)", "H2": "1 N at 1.03 Å, facing 1 Br at 2.42 Å (N–H···Br 163°)", "Mn": "6 Br (3 at 2.68 and 3 at 2.69 Å) [MnBr₆ octahedron]", "Br": "1 H at 2.42 Å (bonded to another atom) and 2 Mn at 2.68 and 2.69 Å (Mn–Br–Mn 74°)"}, "shortest_distances_of_other_pairs_Å": {"Mn–Mn": 3.24}, "lowest_mixture_of_other_formulas": [{"formula": "NH4Br", "space_group": "P-43m", "share_of_atoms": 0.667, "formation_energy_eV_per_atom": -0.6, "structure_is_from": "the Materials Project"}, {"formula": "MnBr2", "space_group": "P-3m1", "share_of_atoms": 0.333, "formation_energy_eV_per_atom": -1.259, "structure_is_from": "the Materials Project"}], "energy_above_that_mixture_meV_per_atom": 6}, "structure": {"cell": {"a": 7.436, "c": 6.485}, "sites": [["N", "2b", "1/3", "2/3", 0], ["H", "2b", "1/3", "2/3", 0.158], ["H", "6c", 0.2012, 0.5352, 0.9502], ["Mn", "2a", 0, 0, 0.1905], ["Br", "6c", 0.1208, 0.792, 0.4392]], "relaxed_in": "r²SCAN+U+rVV10 (U = 1.7 eV on Mn)", "before_relaxation": {"source": "a guess, made by putting other elements into another crystal's structure, and relaxing or resizing it with learned potentials", "space_group": "P6_3", "cell": {"a": 7.655, "c": 6.647}, "sites": [["N", "2b", "1/3", "2/3", 0], ["H", "2b", "1/3", "2/3", 0.154], ["H", "6c", 0.209, 0.5351, 0.951], ["Mn", "2a", 0, 0, 0.1718], ["Br", "6c", 0.0963, 0.783, 0.4188]]}}, "notes_on_the_results": {"notes": ["Through its 6 Br, Mn shares faces with 2 Mn. That count leaves out N.", "The strongest bonds, judged by their lengths, form chains and separate NH₄ groups, and the shortest contact between those is H–Br at 2.42 Å. Between atoms other than H it is N–Br at 3.42 Å.", "The formation energy is relative to N₂ molecules, H₂ molecules, Mn's fitted energy and solid Br₂.", "Occupations of the d shells' natural orbitals, out of 1 for each spin, with U = 1.7 eV on Mn: Mn, majority 1.00 × 5 and minority 0.10 × 2, 0.03, 0.02 × 2."]}, "run_times": {"relaxation_and_ground_state": ["The learned potential PET-OMat, first guess at the structure, which DFT may not use (18 atoms): 7 s on 4 vCPUs (AMD EPYC).", "r²SCAN+U+rVV10 single point, 4 runs (18 atoms, spin-polarised): from 21 s (36 k-points, light settings) to 37 s (36 k-points) on 4 vCPUs (Intel Xeon), summing to 1.9 min.", "r²SCAN+U+rVV10 single point, 4 runs (36 atoms, spin-polarised, light settings): from 21 s (18 k-points) to 52 s (32 k-points) on 16 vCPUs (Intel Xeon), summing to 2.1 min.", "r²SCAN+U+rVV10 relaxation, 4 runs (spin-polarised): from 21 s (18 atoms, 150 k-points, 2 steps) to 1.9 min (36 atoms, 108 k-points, 5 steps) on 16 vCPUs (Intel Xeon), summing to 3.1 min.", "r²SCAN+U+rVV10 single point with band energies, 2 runs (36 atoms, 108 k-points, spin-polarised): 33 s (bands at 5 k-points) and 63 s (bands at 57 k-points) on 16 vCPUs (AMD EPYC).", "Together these used 2.0 vCPU-hours."]}}